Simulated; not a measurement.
{"formula": "Sr2Sn3Ge", "space_group": "Pmm2", "property": "relaxed structure and formation energy", "method": {"name": "r²SCAN", "program": "dft", "known_error": "On alloys and other crystals with few anions or none in our tests, it missed measured formation enthalpies by 0.05 eV per atom and volumes by 1.5% on average. Its competing phases and elements may have used any of our builds. Put on one zero, their energies agreed within 0.13 meV per atom in nine of ten, but about one magnetic run in fifty ended in another state."}, "notes": ["A learned potential took the relaxation's first steps, and DFT finished it. No distortion of lower symmetry was looked for, except any that an order of spins or orbitals brings, so the crystal may be unstable against one.", "The values with spin–orbit coupling rest on a further run, with no atom moved. All the others leave it out.", "The hull is built from a list of measured and predicted phases of these elements, in the same method. Most of those were relaxed by a learned potential and then loosely by DFT, which in a few left the potential's cell as it was.", "The states at the Fermi level are averaged over about 0.1 eV.", "A label such as Sr1 counts that element's sites, in the structure's order.", "The formation energy is relative to fcc Sr (ferromagnetic in r²SCAN, unlike the real metal; the moments lower that metal by about 8 meV per Sr atom), grey Sn and diamond Ge.", "Our list of phases has no other structure of this formula, so none was compared.", "r²SCAN puts grey tin, the reference for Sn, about 0.1 eV per atom too far below white tin, the metal (against the real difference in Mehl et al., arXiv:2010.07168). So a metal's formation energy can be about 0.1 eV too high for each Sn atom, as our fit to measured intermetallics also finds, with a wide scatter. That changes its energy above the hull only where elemental Sn is a competing phase."], "structure": {"cell": {"a": 4.43, "b": 4.637, "c": 9.209}, "sites": [["Sr", "1a", 0, 0, 0], ["Sr", "1c", 0.5, 0, 0.4724], ["Sn", "1b", 0, 0.5, 0.3081], ["Sn", "1b", 0, 0.5, 0.6396], ["Sn", "1d", 0.5, 0.5, 0.8318], ["Ge", "1d", 0.5, 0.5, 0.1358]], "relaxed_in": "r²SCAN", "before_relaxation": {"source": "a calculated one from the Alexandria database", "space_group": "Pmm2", "cell": {"a": 4.47, "b": 4.628, "c": 9.321}, "sites": [["Sr", "1a", 0, 0, 0], ["Sr", "1c", 0.5, 0, 0.471], ["Sn", "1b", 0, 0.5, 0.3075], ["Sn", "1b", 0, 0.5, 0.6383], ["Sn", "1d", 0.5, 0.5, 0.8313], ["Ge", "1d", 0.5, 0.5, 0.1345]]}}, "values": {"formation_energy_eV_per_atom": -0.483, "energy_above_hull_meV_per_atom": 113, "cohesive_energy_eV_per_atom": 3.36, "band_gap_eV": 0.0, "states_at_fermi_level_per_eV_per_atom": 0.33, "unenhanced_sommerfeld_coefficient_mJ_per_K2_per_mol_of_atoms": 0.78, "density_g_per_cm3": 5.3, "volume_Å3_per_atom": 31.53, "magnetic_order": "none", "formation_energy_with_spin_orbit_eV_per_atom": -0.484, "band_gap_with_spin_orbit_eV": 0.0, "states_at_fermi_level_with_spin_orbit_per_eV_per_atom": 0.33, "dimensions_of_bonding": 3, "is_polar": true, "nearest_neighbours_Å": {"Sn–Ge": 2.73, "Sn–Sn": 2.84, "Sr–Ge": 3.44, "Sr–Sn": 3.55}, "neighbours": {"Sr1": "4 Ge at 3.44 Å and 8 Sn (4 at 3.56, 2 at 3.66 and 2 at 4.05 Å)", "Sr2": "10 Sn (4 at 3.55, 4 at 3.56 and 2 at 4.04 Å) and 2 Ge at 3.87 Å", "Sn1": "2 Ge at 2.73 Å (109° apart), 1 Sn at 3.05 Å and 6 Sr (4 at 3.55 and 2 at 3.66 Å)", "Sn2": "3 Sn (2 at 2.84 and 1 at 3.05 Å) and 6 Sr (4 at 3.56 and 2 at 4.05 Å)", "Sn3": "1 Ge at 2.80 Å, 2 Sn at 2.84 Å and 6 Sr (4 at 3.56 and 2 at 4.04 Å)", "Ge": "3 Sn (2 at 2.73 and 1 at 2.80 Å) and 6 Sr (4 at 3.44 and 2 at 3.87 Å)"}, "lowest_mixture_of_other_formulas": [{"formula": "SrSn2", "space_group": "P6_3mc", "share_of_atoms": 0.75, "formation_energy_eV_per_atom": -0.604, "structure_is_by_analogy": true}, {"formula": "SrGe2", "space_group": "P-3m1", "share_of_atoms": 0.25, "formation_energy_eV_per_atom": -0.572, "structure_is_from": "the Materials Project"}], "energy_above_that_mixture_meV_per_atom": 113}, "notes_on_the_results": {"notes": ["No moments survive from a start with parallel spins."]}, "run_times": {"relaxation_and_ground_state": ["The learned potential PET-MAD, first guess at the structure, which DFT may not use (6 atoms): 12 s on 4 vCPUs (AMD EPYC).", "r²SCAN single point, 4 runs (6 atoms): from 22 s (180 k-points, light settings) to 35 s (448 k-points) on 4 vCPUs (Intel Xeon), summing to 1.9 min.", "r²SCAN relaxation (6 atoms, 196 k-points, 5 steps): 50 s on 4 vCPUs (Intel Xeon).", "r²SCAN relaxation (6 atoms, 448 k-points, 5 steps): 20 s on 16 vCPUs (Intel Xeon).", "r²SCAN single point with band energies (6 atoms, 216 k-points, bands at 226 k-points): 13 s on 16 vCPUs (Intel Xeon).", "r²SCAN single point with density of states (6 atoms, 120 k-points, 960-point k-mesh for the density of states): 55 s on 4 vCPUs (Intel Xeon).", "r²SCAN+SOC single point with density of states (6 atoms, 120 k-points, 960-point k-mesh for the density of states): 29 s on 16 vCPUs (Intel Xeon).", "Together these used 32 vCPU-minutes."]}}